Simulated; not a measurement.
{"formula": "BaFeRhO6", "space_group": "P312", "property": "band gap", "method": {"name": "HSE06, without phonons or spin–orbit coupling", "program": "dft", "known_error": "In our tests on 44 magnetic insulators of 3d metals, HSE06 missed the measured gap, mostly an edge of absorption, by 0.7 eV on average, and was usually too wide."}, "notes": ["Whether the gap is direct is judged in the zone of the magnetic cell, which is twice as large as the crystal's primitive cell and folds its bands.", "An atomic sphere holds only a third to three quarters of a 4d or 5d ion's spin.", "The remaining notes are on the crystal's structure and ground state.", "r²SCAN+U can choose the wrong magnetic order, or give one to a crystal that really has none."], "caution": "Some of these results are doubtful; see the notes after them.", "values": {"band_gap_eV": 1.77, "gap_type": "direct", "least_direct_gap_eV": 1.77, "sizes_of_the_largest_moments_within_atomic_spheres_μB": {"Fe": 2.7, "Rh": 0.94, "O": 0.11}}, "structure": {"cell": {"a": 5.095, "c": 5.671}, "sites": [["Ba", "1a", 0, 0, 0], ["Fe", "1d", "1/3", "2/3", 0.5], ["Rh", "1f", "2/3", "1/3", 0.5], ["O", "6l", 0.0119, 0.3965, 0.6872]], "relaxed_in": "r²SCAN+U (U = 2.5 eV on Fe)", "starting_structure": "a calculated one from the Alexandria database"}, "ground_state": {"method": "r²SCAN+U", "program": "dft", "energy_above_hull_meV_per_atom": 84, "band_gap_eV": 0.63, "magnetic_order": "antiferromagnetic"}, "notes_on_the_results": {"notes": ["HSE06 can hold up moments and open a false gap in a compound of a 4d or 5d metal that is really a metal, as many ruthenates and molybdates are.", "The remaining notes are on the crystal's structure and ground state.", "The crystal's relaxation began in space group C2 with 9 atoms in the primitive cell, and ended within 0.03 Å of the higher symmetry of space group P312.", "The ground state leaves out spin–orbit coupling, which is strong on Rh, and can change or remove the moments, and with them the order and any gap."]}, "run_times": {"this_property": ["HSE06 single point with band energies (18 atoms, 30 k-points, bands at 7 k-points, spin-polarised): 73 s on 16 vCPUs (AMD EPYC)."]}}